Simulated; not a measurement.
{"formula": "C11H15CuN3O5", "space_group": "P-1", "property": "refractive index and optical absorption", "method": {"name": "r²SCAN+rVV10 by independent particles, moved to HSE06's gap, without excitons, local fields, phonons or spin–orbit coupling", "program": "dft", "known_error": "We have no test on magnets, and in our tests on 54 other crystals with direct gaps over 1.2 eV, it missed the refractive index measured below the gap by 3% on average."}, "notes": ["In a magnet one shift for all transitions is crude, and those within an ion's own shell, which colour many such crystals, are missing. Local fields, which are strong in a molecule or a molecular ion, would lower the index most along its bonds, and can halve the birefringence, though they hardly changed a carbonate's.", "The onsets share the error of HSE06's gap. In our tests on nine magnetic oxides of copper, HSE06's gap was always wider than the measured one, by 1.4 eV on average.", "Coordinates of k are in the reciprocal axes of the conventional cell.", "The remaining notes are on the crystal's structure and ground state.", "r²SCAN binds monovalent Cu in oxides too weakly against divalent Cu and the metal, by about 0.1 eV for each Cu atom in our test against measurement. So it makes Cu₂O unstable against CuO and Cu, though the real one is stable.", "Without a U, the gap in r²SCAN+rVV10 of a compound with moments on an open d shell can be several times too narrow.", "r²SCAN+rVV10 can choose the wrong magnetic order, or give one to a crystal that really has none."], "caution": "The crystal's structure or ground state is in some doubt; see the notes after the results.", "structure": {"cell": {"a": 7.34, "b": 8.38, "c": 10.66, "alpha": 91.72, "beta": 99.55, "gamma": 105.69}, "sites": [["N", "2i", 0.1473, 0.0433, 0.3749], ["N", "2i", 0.1818, 0.3025, 0.2979], ["N", "2i", 0.3135, 0.5724, 0.8421], ["H", "2i", 0.0444, 0.1687, 0.05], ["H", "2i", 0.07, 0.8797, 0.0909], ["H", "2i", 0.094, 0.9185, 0.3536], ["H", "2i", 0.1374, 0.095, 0.4597], ["H", "2i", 0.1827, 0.3479, 0.3875], ["H", "2i", 0.1807, 0.3745, 0.2227], ["H", "2i", 0.1696, 0.6996, 0.6156], ["H", "2i", 0.239, 0.9437, 0.7497], ["H", "2i", 0.2785, 0.6593, 0.3087], ["H", "2i", 0.2951, 0.0499, 0.9752], ["H", "2i", 0.315, 0.6259, 0.5245], ["H", "2i", 0.4249, 0.7794, 0.6516], ["H", "2i", 0.4523, 0.4988, 0.7044], ["H", "2i", 0.4584, 0.0906, 0.6075], ["H", "2i", 0.4448, 0.2292, 0.142], ["Cu", "2i", 0.1327, 0.4116, 0.9145], ["C", "2i", 0.1574, 0.3711, 0.6622], ["C", "2i", 0.1533, 0.1382, 0.2753], ["C", "2i", 0.3177, 0.5302, 0.7083], ["C", "2i", 0.3054, 0.6683, 0.6203], ["C", "2i", 0.3443, 0.6539, 0.1205], ["C", "2i", 0.3547, 0.0541, 0.7856], ["C", "2i", 0.376, 0.7208, 0.2479], ["C", "2i", 0.3848, 0.1145, 0.911], ["C", "2i", 0.4463, 0.6946, 0.9064], ["C", "2i", 0.4663, 0.7416, 0.0391], ["C", "2i", 0.4775, 0.1373, 0.7064], ["O", "2i", 0.0243, 0.787, 0.0237], ["O", "2i", 0.0526, 0.3051, 0.7422], ["O", "2i", 0.1346, 0.3104, 0.5514], ["O", "2i", 0.1386, 0.0759, 0.1634], ["O", "2i", 0.2062, 0.5154, 0.0844]], "relaxed_in": "r²SCAN+rVV10", "starting_structure": "a measured one from the Crystallography Open Database"}, "values": {"refractive_index_at_long_wavelengths": 1.72, "electronic_permittivity": 2.97, "refractive_index_at_589_nm": 1.76, "refractive_index_at_589_nm_by_polarisation": {"at 34° from a": 1.52, "at 55° from b": 1.79, "at 32° from c": 1.95}, "birefringence_at_long_wavelengths": 0.375, "birefringence_at_589_nm": 0.423, "abbe_number": 24, "onset_of_direct_absorption_at_1_per_μm_eV": 4.22, "onset_above_band_gap_eV": 0.8, "onset_of_direct_absorption_at_10_per_μm_eV": 4.26, "direct_absorption_at_589_nm_per_μm": 0, "efficiency_of_an_ideal_solar_cell_0.5_μm_thick_by_direct_absorption_percent": 0.2}, "ground_state": {"method": "r²SCAN+rVV10", "program": "dft", "energy_above_hull_meV_per_atom": 148, "magnetic_order": "ferromagnetic", "kind_of_order_is_decided_in_this_method": false}, "notes_on_the_results": {"notes": ["Every transition is moved up by 1.60 eV, which makes the least direct gap 3.44 eV, as in HSE06. The band gap in HSE06 is 3.41 eV, and without phonons nothing is absorbed between the two.", "The transition across r²SCAN+rVV10's least direct gap, at the zone-boundary point k = (0, 0.5, 0), is forbidden or nearly so: its Kane energy 2|p|²/m is under 0.01 eV. The first transition at that point whose mean Kane energy is 1 eV or more lies 1.77 eV higher.", "Direct absorption that is under 1 per μm, but can still matter in a thick piece, begins at the least direct gap of 3.44 eV.", "Some polarisation reaches 1 per μm at 4.21 eV, and at 4.38 eV all of them do, a spread of 0.18 eV. The first polarisation lies at 24° from c and the last at 23° from a, 84° apart.", "Up to 10 eV, the mean ε₂, smoothed by 0.1 eV, has 5 peaks, of which the lowest in energy and the most prominent are 1.7 at 4.5 eV, 3.5 at 5.3 eV, 2.1 at 6.2 eV and 2.1 at 7.0 eV.", "The remaining notes are on the crystal's structure and ground state.", "Its volume ends 6% smaller than in the measured structure from which it began. The calculation leaves out thermal and zero-point expansion.", "The magnetic order is undecided, since the lowest states are too close to rank with confidence."]}, "run_times": {"this_property": ["HSE06 single point with band energies (70 atoms, 12 k-points, bands at 9 k-points, spin-polarised): 2.2 min on 32 vCPUs (Intel Xeon).", "r²SCAN+rVV10 single point with independent-particle optics (70 atoms, 75 k-points, 282 bands, k·p interpolation between the k-points, spin-polarised): 1.9 min on 16 vCPUs (AMD EPYC).", "r²SCAN+rVV10 single point with independent-particle optics (70 atoms, 75 k-points, 1 k-point for the optics, 89 empty bands, spin-polarised): 4.1 min on 16 vCPUs (Intel Xeon).", "Together these used 2.8 vCPU-hours."]}}